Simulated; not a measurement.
{"formula": "Nd3Ni6Ga2", "space_group": "Im-3m", "property": "shifts of the vibrations at Γ with pressure", "method": {"name": "harmonic modes at Γ, from force constants by perturbation theory in r²SCAN, in cells with 2% less and more volume, with the shape and atoms relaxed", "program": "Our DFT code, with our own scripts for the modes and their slopes", "known_error": "In our only test on a metal, Sb, the slope was nearly twice the measured one, while in 14 insulators without moments, half of 62 measured slopes, all under 10 cm⁻¹ per GPa, were met within 0.4."}, "notes": ["A Grüneisen parameter is −d ln ν/d ln V, and a slope is that times the frequency over the bulk modulus, both at zero pressure and 0 K.", "A line whose frequency is imaginary or zero is given no shift.", "In our tests, two codes' Grüneisen parameters differed by up to 0.15 for lines above 170 cm⁻¹, and mostly by up to 0.4 for those from 90 to 150, and none under 90 was compared. For a line near 90 cm⁻¹ that pressure softens fast, they were −5.9 and −4.4.", "A negative frequency is an imaginary one.", "The k-points can move a metal's low modes far: in our tests a denser mesh raised one by half in one metal, and made a large imaginary one real in another.", "Our tests of these vibrations against measurement had no crystal with a partly filled 4f shell in the core.", "The remaining notes are on the crystal's structure and ground state.", "Nd is calculated as trivalent, with its 4f electrons held in the core, so their moment and levels are left out. Its PAW file is pslibrary's, regenerated with an added f projector that was set by agreement with VASP."], "caution": "Some of these results are doubtful; see the notes after them.", "structure": {"cell": {"a": 8.999}, "sites": [["Nd", "12e", 0.2915, 0, 0], ["Ni", "24h", 0, 0.3345, 0.3345], ["Ga", "8c", 0.25, 0.25, 0.25]], "relaxed_in": "r²SCAN", "starting_structure": "a calculated one from the Materials Project"}, "values": {"highest_mode_slope_cm-1_per_GPa": null, "highest_mode_gruneisen_parameter": null, "least_gruneisen_parameter_of_modes_from_50_cm-1": null, "modes": [{"frequency_cm-1": -23, "symmetry": "A2g", "allowed_in": "neither Raman nor infrared", "gruneisen_parameter": null, "slope_cm-1_per_GPa": null, "kinetic_energy_and_motion": "Ni 100%"}, {"frequency_cm-1": 80, "symmetry": "Eg", "allowed_in": "Raman", "gruneisen_parameter": null, "slope_cm-1_per_GPa": null, "kinetic_energy_and_motion": "Nd 67%, Ni 33%"}, {"frequency_cm-1": 82, "symmetry": "T1u", "allowed_in": "infrared", "gruneisen_parameter": null, "slope_cm-1_per_GPa": null, "kinetic_energy_and_motion": "Ni 89%"}, {"frequency_cm-1": 87, "symmetry": "T2u", "allowed_in": "neither Raman nor infrared", "gruneisen_parameter": null, "slope_cm-1_per_GPa": null, "kinetic_energy_and_motion": "Nd 66%, Ni 18%, Ga 16%"}, {"frequency_cm-1": 95, "symmetry": "T2g", "allowed_in": "Raman", "gruneisen_parameter": null, "slope_cm-1_per_GPa": null, "kinetic_energy_and_motion": "Nd 79%, Ni 21%"}, {"frequency_cm-1": 98, "symmetry": "T1g", "allowed_in": "neither Raman nor infrared", "gruneisen_parameter": null, "slope_cm-1_per_GPa": null, "kinetic_energy_and_motion": "Nd 89%"}, {"frequency_cm-1": 99, "symmetry": "T1u", "allowed_in": "infrared", "gruneisen_parameter": null, "slope_cm-1_per_GPa": null, "kinetic_energy_and_motion": "Nd 80%"}, {"frequency_cm-1": 104, "symmetry": "A1g", "allowed_in": "Raman", "gruneisen_parameter": null, "slope_cm-1_per_GPa": null, "kinetic_energy_and_motion": "Ni 51%, Nd 49%"}, {"frequency_cm-1": 124, "symmetry": "T1g", "allowed_in": "neither Raman nor infrared", "gruneisen_parameter": null, "slope_cm-1_per_GPa": null, "kinetic_energy_and_motion": "Ni 97%"}, {"frequency_cm-1": 127, "symmetry": "A2u", "allowed_in": "neither Raman nor infrared", "gruneisen_parameter": null, "slope_cm-1_per_GPa": null, "kinetic_energy_and_motion": "Ga 94%"}, {"frequency_cm-1": 129, "symmetry": "T1u", "allowed_in": "infrared", "gruneisen_parameter": null, "slope_cm-1_per_GPa": null, "kinetic_energy_and_motion": "Ga 60%, Ni 31%"}, {"frequency_cm-1": 129, "symmetry": "Eu", "allowed_in": "neither Raman nor infrared", "gruneisen_parameter": null, "slope_cm-1_per_GPa": null, "kinetic_energy_and_motion": "Ga 59%, Ni 41%"}, {"frequency_cm-1": 148, "symmetry": "T2u", "allowed_in": "neither Raman nor infrared", "gruneisen_parameter": null, "slope_cm-1_per_GPa": null, "kinetic_energy_and_motion": "Ni 79%, Nd 20%"}, {"frequency_cm-1": 152, "symmetry": "T2g", "allowed_in": "Raman", "gruneisen_parameter": null, "slope_cm-1_per_GPa": null, "kinetic_energy_and_motion": "Ni 91%"}, {"frequency_cm-1": 154, "symmetry": "T1u", "allowed_in": "infrared", "gruneisen_parameter": null, "slope_cm-1_per_GPa": null, "kinetic_energy_and_motion": "Ga 51%, Ni 26%, Nd 23%"}, {"frequency_cm-1": 160, "symmetry": "Eg", "allowed_in": "Raman", "gruneisen_parameter": null, "slope_cm-1_per_GPa": null, "kinetic_energy_and_motion": "Ni 71%, Nd 29%"}, {"frequency_cm-1": 162, "symmetry": "A1g", "allowed_in": "Raman", "gruneisen_parameter": null, "slope_cm-1_per_GPa": null, "kinetic_energy_and_motion": "Nd 51%, Ni 49%"}, {"frequency_cm-1": 162, "symmetry": "Eg", "allowed_in": "Raman", "gruneisen_parameter": null, "slope_cm-1_per_GPa": null, "kinetic_energy_and_motion": "Ni 96%"}, {"frequency_cm-1": 164, "symmetry": "T1u", "allowed_in": "infrared", "gruneisen_parameter": null, "slope_cm-1_per_GPa": null, "kinetic_energy_and_motion": "Ni 48%, Nd 28%, Ga 24%"}, {"frequency_cm-1": 164, "symmetry": "T2u", "allowed_in": "neither Raman nor infrared", "gruneisen_parameter": null, "slope_cm-1_per_GPa": null, "kinetic_energy_and_motion": "Ni 91%"}, {"frequency_cm-1": 173, "symmetry": "A2u", "allowed_in": "neither Raman nor infrared", "gruneisen_parameter": null, "slope_cm-1_per_GPa": null, "kinetic_energy_and_motion": "Ni 94%"}, {"frequency_cm-1": 182, "symmetry": "T1g", "allowed_in": "neither Raman nor infrared", "gruneisen_parameter": null, "slope_cm-1_per_GPa": null, "kinetic_energy_and_motion": "Ni 92%"}, {"frequency_cm-1": 194, "symmetry": "T2g", "allowed_in": "Raman", "gruneisen_parameter": null, "slope_cm-1_per_GPa": null, "kinetic_energy_and_motion": "Ni 88%"}, {"frequency_cm-1": 208, "symmetry": "T2u", "allowed_in": "neither Raman nor infrared", "gruneisen_parameter": null, "slope_cm-1_per_GPa": null, "kinetic_energy_and_motion": "Ga 74%"}, {"frequency_cm-1": 229, "symmetry": "T1u", "allowed_in": "infrared", "gruneisen_parameter": null, "slope_cm-1_per_GPa": null, "kinetic_energy_and_motion": "Ni 54%, Ga 44%"}, {"frequency_cm-1": 236, "symmetry": "Eu", "allowed_in": "neither Raman nor infrared", "gruneisen_parameter": null, "slope_cm-1_per_GPa": null, "kinetic_energy_and_motion": "Ni 59%, Ga 41%"}], "bulk_modulus_GPa": 97}, "ground_state": {"method": "r²SCAN", "program": "our DFT code", "energy_above_hull_meV_per_atom": 15, "magnetic_order_without_4f_moments": "none"}, "notes_on_the_results": {"notes": ["If it's really a metal, free electrons largely hide the infrared lines.", "An imaginary frequency means that in r²SCAN the crystal would distort along that vibration. Moving the atoms along the vibration at 23i cm⁻¹ would lower the space group to Im-3.", "No shift counts as a value, since the structure is unstable as calculated.", "Its harmonic spectrum, by frozen waves, has a mode of 24i cm⁻¹ at Γ, so the crystal may distort at 0 K, and all of this is for the undistorted structure."]}, "run_times": {"this_property": ["Our DFT code, r²SCAN relaxation in a fixed cell, 3 runs (22 atoms, 7×7×7 k-mesh, 4 steps): 32 to 73 s each on 16 vCPUs (Intel Xeon), summing to 2.8 min.", "Our DFT code, r²SCAN DFPT Γ-point phonons with their ground state, 3 runs (22 atoms, 7×7×7 k-mesh): 53 min to 2.6 h each on 16 vCPUs, summing to 4.5 h.", "Together these used 72 vCPU-hours."]}}